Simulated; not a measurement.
{"formula": "Y4Al2O9", "space_group": "P2_1/c", "property": "point defect", "of": {"defect": "Cl on O's site", "site": ["O", "4e", 0.1891, 0.0033, 0.6064]}, "method": {"name": "r²SCAN supercell at one k-point, searched from several starting structures in PBEsol, corrected for its size, and set against HSE06's band edges", "program": "VASP 6.6.1, with our DFT code for the band edges and the permittivity, and pydefect 0.10.1 for the correction", "known_error": "Twenty donors' levels were 0.15 eV from measured ones on average, but the seven deeper than 0.1 eV were 0.4 off and the worst 1.4; formation energies were 0.5 eV off for Schottky and Frenkel pairs, nearly all in halides, and a like calculation of neutral oxygen vacancies was 0.8 eV off."}, "notes": ["The remaining notes are on the crystal's structure and ground state.", "The gap in r²SCAN is typically 20 to 30% too narrow, by our tests."], "caution": "Some of these results are doubtful; see the notes after them.", "values": {"host_band_gap_eV": 6.13, "stable_charges": null, "transition_levels": [{"charges": "+1/0", "above_valence_band_eV": null, "below_conduction_band_eV": null}, {"charges": "0/-1", "above_valence_band_eV": null, "below_conduction_band_eV": null}], "formation_energy_with_fermi_level_at_valence_band_top_eV": {"+1": -3.67, "0": null, "-1": 7.24}, "formation_energy_with_fermi_level_in_mid_gap_eV": -0.61, "growth_for_these_energies": {"favours_the_defect": "most", "chemical_potentials_from_elements_at_0_K_eV": {"Cl": -3.42, "O": -5.55}, "in_equilibrium_with": ["the phases into which the crystal would decompose, in its place", "solid YAlO₃ from the Materials Project", "solid YAl₂ from the Materials Project", "solid YOCl from the Materials Project"]}, "unpaired_electrons": {"+1": 0, "0": 1, "-1": 0}}, "structure": {"cell": {"a": 7.347, "b": 10.415, "c": 11.135, "beta": 108.35}, "sites": [["Y", "4e", 0.0852, 0.117, 0.4117], ["Y", "4e", 0.2321, 0.6118, 0.7131], ["Y", "4e", 0.2764, 0.0941, 0.8051], ["Y", "4e", 0.4092, 0.6326, 0.0587], ["Al", "4e", 0.0883, 0.6801, 0.3842], ["Al", "4e", 0.4551, 0.1748, 0.1243], ["O", "4e", 0.0258, 0.5244, 0.3293], ["O", "4e", 0.0332, 0.2286, 0.7477], ["O", "4e", 0.1134, 0.7366, 0.5366], ["O", "4e", 0.1891, 0.0033, 0.6064], ["O", "4e", 0.3185, 0.7228, 0.3824], ["O", "4e", 0.3218, 0.2366, 0.9779], ["O", "4e", 0.3334, 0.0002, 0.3911], ["O", "4e", 0.4329, 0.0104, 0.1414], ["O", "4e", 0.4759, 0.2418, 0.7659]], "relaxed_in": "r²SCAN", "starting_structure": "a calculated one from the Materials Project"}, "ground_state": {"method": "r²SCAN", "program": "our DFT code", "energy_above_hull_meV_per_atom": 22, "magnetic_order": "none"}, "notes_on_the_results": {"notes": ["Charges from +1 to −1 were calculated, in a supercell of 120 atoms whose images lie 11.2 Å apart. There, at one mean-value k-point, away from Γ, VASP relaxed eleven defect structures with PBEsol, and then, with r²SCAN, the best at each charge that the defect held. A relaxation stops, often at its first step in the second functional, once it is predicted to gain under 4 meV more in the first or 8 meV in the second, and that gain is counted. One that runs out of steps may have up to 50 meV left. The size correction (after Kumagai and Oba) uses a static permittivity of 12.4 to 14.3 by axis. Of three sites it is on the one that is lowest at a charge of +1, by 1.71 and 2.28 eV in PBEsol. Its other charges were started only there, and on another site its levels may differ. Of the nine sites that O has, only three were calculated.", "Aligned by the mean electrostatic potential, HSE06's valence-band top lies 0.77 eV below r²SCAN's, and its conduction-band bottom 0.21 eV above r²SCAN's, whose gap is 5.14 eV with the supercell's settings. Unless it is said below, a deep level stays put while those edges move, so its depth changes by that edge's shift.", "The charges' crossing (+1/−1) lies 5.46 eV above the valence-band top.", "At a charge of +1, it has 4 Y at 2.64 to 2.72 Å and 5 O at 3.00 to 3.22 Å, where O had 4 Y at 2.30 to 2.38 Å and 4 O at 2.89 to 3.27 Å. At a charge of −1, it has 4 Y at 2.65 to 2.78 Å and 5 O at 2.99 to 3.20 Å, where O had 4 Y at 2.30 to 2.38 Å and 5 O at 2.89 to 3.38 Å. At a charge of 0 the defect has the localised electron. 34% of its orbital is on one Y, with 31% in all on four O nearby. The Y's 6 bonds to O, of 2.12 to 3.18 Å, change by between −0.03 and +0.37 Å, and its bond to Cl, of 2.71 Å, lengthens by 0.04 Å. The Y moves 0.28 Å relative to those neighbours.", "These energies put the crystal 22 meV per atom above its competing phases of other formulas, which is within the functional's error, so it is taken as level with them, which narrows the chemical potentials' range or fixes them.", "The following capture's numbers are only for information, and aren't settled, since the energy of one of its two charges isn't. At a charge of 0 the defect can capture a hole from the valence-band top, which frees 5.19 eV. The atoms then move, by 3.3 amu^½ Å in mass-weighted distance, and give 1.67 eV to phonons, so the emission peaks at 3.51 eV. Of that relaxation, 0.33 eV is the correction for the cell's size, mostly for the ions' polarisation beyond it. The motion and its forces are only those within the cell. By the forces that set off that motion, the phonons' mean energy is 59 meV, and so the Huang–Rhys factor is 28. That makes the band 0.74 eV wide at half its height in the cold, and 0.82 eV at 300 K. The two states' parabolas cross 1.8 eV up, which is the classical barrier to capture without light. Any error in HSE06's gap passes into these energies.", "At a charge of 0 the electron is loosely trapped. In our tests such ones came out up to 1.1 eV deeper than in HSE06, so that charge's energy and levels aren't settled.", "These numbers aren't settled, and are only for information. The charges that came out stable are +1, 0 and −1. With the Fermi level at the valence-band top, the formation energy came out at 1.52 eV at a charge of 0. A localised carrier's energy is from an orbital of the distorted cell without it, and moves with its band edge from r²SCAN to HSE06. Counted from the valence-band top, the runs put the level (+1/0) at 5.19 eV and the level (0/−1) at 5.73 eV.", "Cl₂ and O₂ are taken as no richer than at 1000 K and 1 bar, and all else is at 0 K. With the Fermi level less than 3.67 eV above the valence-band top its energy is below zero, so it would form until it had pushed the Fermi level back.", "Only the nearest neighbours are listed, so longer bonds may be left out. HSE06 often makes so wide a gap too narrow, by a few tenths of an eV or, in the widest, by over 2 eV, so levels may lie further from one edge or both than is given, and one just inside the true gap may be missed. The edges' error also passes into the formation energies of charged states, and of those with a shallow or localised carrier.", "Another form of this crystal is 2 meV per atom lower, so this one may be unstable to a distortion that this supercell can't hold."]}, "run_times": {"this_property": ["Our DFT code, r²SCAN single point (60 atoms, 12 k-points): 17 s on 16 vCPUs (AMD EPYC).", "Our DFT code, HSE06 single point with band energies (60 atoms, 6 k-points, bands at 1 k-point): 2.3 min on 32 vCPUs (AMD EPYC).", "Our DFT code, r²SCAN single point with band energies (60 atoms, 36 k-points, bands at 4 k-points): 21 s on 16 vCPUs (AMD EPYC).", "Our DFT code, r²SCAN DFPT Γ-point phonons, permittivity and Born charges with their ground state (60 atoms, 12 k-points, further k-points of its own for the field's response): 6.9 min on 16 vCPUs (AMD EPYC).", "pydefect, finite-size charge corrections, 15 runs: 2 to 4 s each on 4 vCPUs, summing to 40 s.", "Its runs, timed or not, include those on the perfect crystal, and any on an element, but not those behind its hull of competing phases."]}}